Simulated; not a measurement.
{"formula": "Mn4O7F", "space_group": "Pc", "property": "relaxed structure and formation energy", "method": {"name": "r²SCAN+U (U = 1.7 eV on Mn)", "program": "dft", "known_error": "On oxides and halides with a U in our tests, it missed measured formation enthalpies by 0.03 eV per atom and volumes by 1% on average. Its competing phases and elements may have used any of our builds. Put on one zero, their energies agreed within 0.13 meV per atom in nine of ten, but about one magnetic run in fifty ended in another state."}, "notes": ["A learned potential took the relaxation's first steps, and DFT finished it. No distortion of lower symmetry was looked for, except any that an order of spins or orbitals brings, so the crystal may be unstable against one.", "The hull is built from a list of measured and predicted phases of these elements, in the same method. Most of those were relaxed by a learned potential and then loosely by DFT, which in a few left the potential's cell as it was.", "The energies of the metals with a U, and of O₂, F₂ and Cl₂, each have a shift that is fitted to measured formation enthalpies.", "In our tests on fluorides of Cr and Co, the method favoured the metal's higher valence by about 0.2 eV per metal atom, which bears on the energy above the hull.", "A label such as Mn1 counts that element's sites, in the structure's order.", "The formation energy is relative to Mn's fitted energy, O₂'s fitted energy and F₂'s fitted energy.", "r²SCAN+U can choose the wrong magnetic order, or give one to a crystal that really has none."], "caution": "Some of these results are doubtful; see the notes after them.", "structure": {"cell": {"a": 4.859, "b": 5.394, "c": 10.098, "beta": 119.44}, "sites": [["Mn", "2a", 0, 0.127, 0], ["Mn", "2a", 0.2094, 0.3567, 0.7371], ["Mn", "2a", 0.4841, 0.1492, 0.4868], ["Mn", "2a", 0.7307, 0.3358, 0.2369], ["O", "2a", 0.1739, 0.3921, 0.357], ["O", "2a", 0.1946, 0.111, 0.8752], ["O", "2a", 0.2783, 0.1194, 0.6098], ["O", "2a", 0.2851, 0.3819, 0.1283], ["O", "2a", 0.701, 0.1158, 0.3777], ["O", "2a", 0.7753, 0.0972, 0.1038], ["O", "2a", 0.7809, 0.3914, 0.6225], ["F", "2a", 0.6767, 0.3691, 0.8645]], "relaxed_in": "r²SCAN+U (U = 1.7 eV on Mn)", "before_relaxation": {"source": "a calculated one from the Materials Project", "space_group": "Pc", "cell": {"a": 4.961, "b": 5.485, "c": 10.197, "beta": 118.94}, "sites": [["Mn", "2a", 0, 0.1321, 0], ["Mn", "2a", 0.2097, 0.3562, 0.7373], ["Mn", "2a", 0.4803, 0.1509, 0.4873], ["Mn", "2a", 0.731, 0.3342, 0.2367], ["O", "2a", 0.1695, 0.3878, 0.3563], ["O", "2a", 0.195, 0.113, 0.8761], ["O", "2a", 0.2746, 0.1188, 0.6099], ["O", "2a", 0.2896, 0.3804, 0.1277], ["O", "2a", 0.7011, 0.1122, 0.3772], ["O", "2a", 0.7725, 0.1012, 0.1065], ["O", "2a", 0.7767, 0.3925, 0.6233], ["F", "2a", 0.6824, 0.3787, 0.8643]]}}, "values": {"formation_energy_eV_per_atom": -1.922, "energy_above_hull_meV_per_atom": 53, "band_gap_eV": 0.0, "states_at_fermi_level_per_eV_per_atom": 0.03, "unenhanced_sommerfeld_coefficient_mJ_per_K2_per_mol_of_atoms": 0.07, "density_g_per_cm3": 5.05, "volume_Å3_per_atom": 9.6, "magnetic_order": "ferromagnetic", "kind_of_order_is_decided_in_this_method": true, "net_moment_μB_per_formula_unit": 13.0, "dimensions_of_bonding": 3, "is_polar": true, "nearest_neighbours_Å": {"Mn–O": 1.83, "Mn–F": 1.98}, "neighbours": {"Mn1 and Mn2": "5 O at 1.83 to 1.96 Å and 1 F at 1.98 to 1.99 Å [MnO₅F octahedron, angles 80 to 99°]", "Mn3": "6 O at 1.87 to 1.95 Å [MnO₆ octahedron, angles 80 to 98°]", "Mn4": "5 O at 1.90 to 1.96 Å and 1 F at 2.14 Å [MnO₅F octahedron, angles 79 to 100°]", "O1, O2, O3, O4 and O7": "3 Mn at 1.83 to 1.96 Å", "O5 and O6": "3 Mn at 1.86 to 1.95 Å", "F": "3 Mn (1 at 1.98, 1 at 1.99 and 1 at 2.14 Å)"}, "shortest_distances_of_other_pairs_Å": {"Mn–Mn": 2.84}, "lowest_mixture_of_other_formulas": [{"formula": "MnO2", "space_group": "P4_2/mnm", "share_of_atoms": 0.875, "formation_energy_eV_per_atom": -1.836, "structure_is_from": "the Materials Project"}, {"formula": "MnF2", "space_group": "P4_2/mnm", "share_of_atoms": 0.125, "formation_energy_eV_per_atom": -2.953, "structure_is_from": "the Materials Project"}], "energy_above_that_mixture_meV_per_atom": 53}, "notes_on_the_results": {"notes": ["The states at the Fermi level are averaged over about 0.1 eV. Its bands overlap so little that this average may be what gives it most of them, so they and the Sommerfeld coefficient are only rough.", "Through their 5 O and 1 F, Mn1, Mn2 and Mn4 each share edges with 2 Mn, and corners with 8 Mn (Mn–O/F–Mn 122 to 134°). Through its 6 O, Mn3 shares edges with 2 Mn, and corners with 8 Mn (Mn–O–Mn 126 to 132°).", "Another structure of this formula, one from the Materials Project in space group P1, lies 1 meV per atom above the crystal, which counts as a tie, and has nearly the same volume.", "The gap depends on the magnetic order: on the k-points of the final runs in r²SCAN+U, an order with opposed spins at +12.1 meV per Mn has a gap of about 0.4 eV, where the given order has none.", "Occupations of the d shells' natural orbitals, out of 1 for each spin, with U = 1.7 eV on Mn: Mn1, majority 0.99 × 2, 0.98, 0.55, 0.51 and minority 0.30, 0.27, 0.12 × 2, 0.10; Mn2, majority 0.99 × 3, 0.57, 0.52 and minority 0.28, 0.26, 0.13, 0.11, 0.09; Mn3, majority 0.99 × 2, 0.98, 0.56, 0.53 and minority 0.29, 0.28, 0.12, 0.10, 0.09; Mn4, majority 0.99 × 2, 0.98, 0.86, 0.48 and minority 0.26, 0.16, 0.09, 0.08 × 2.", "The electrons with a U may settle in several states, and this is the lowest that a search found in this cell.", "It has no gap, as the valence and conduction bands overlap, by at least 0.05 eV.", "The crystal comes out as a metal with its U, which suits insulators: a U favours moments, and an order of charges or orbitals that would open a gap can be missed."]}, "run_times": {"relaxation_and_ground_state": ["The learned potential PET-OMat, first guess at the structure, which DFT may not use (24 atoms): 11 s on 4 vCPUs (AMD EPYC).", "r²SCAN+U single point, 58 runs (spin-polarised): from 11 s (24 atoms, 120 k-points, light settings) to 90 s (24 atoms, 180 k-points) on 16 vCPUs, summing to 26 min.", "r²SCAN+U single point, 6 runs (24 atoms, 24 k-points, spin-polarised, light settings): 11 to 13 s each on 4 vCPUs (AMD EPYC), summing to 72 s.", "r²SCAN+U search for the lowest filling of the orbitals, 2 runs (24 atoms, 12 k-points, spin-polarised, light settings): 15 to 26 s each on 4 vCPUs (AMD EPYC).", "r²SCAN+U relaxation, 7 runs (spin-polarised): from 27 s (24 atoms, 90 k-points, 8 steps) to 69 s (24 atoms, 180 k-points, 7 steps) on 16 vCPUs, summing to 5.1 min.", "r²SCAN+U single point with band energies, 5 runs (24 atoms, 360 k-points, spin-polarised): from 33 s (bands at 11 k-points) to 1.7 min (bands at 28 k-points) on 16 vCPUs, summing to 6.2 min.", "Together these used 10 vCPU-hours."]}}